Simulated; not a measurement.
{"subject": "InP with Ga on 1.56% of the In sites (3.1×10²⁰ cm⁻³)", "series": ["Dopants on 1.56% of the In sites of InP (3.1×10²⁰ cm⁻³)", "Ga on In in InP"], "host": {"name": "InP", "space_group": "F-43m", "conventional_vectors_ang": {"a": [5.886, 0.0, 0.0], "b": [0.0, 5.886, 0.0], "c": [0.0, 0.0, 5.886]}, "about": "Its lattice was relaxed beforehand in our DFT code, with r²SCAN+rVV10.", "conduction_edge_at": "Γ", "valence_edge_at": "Γ"}, "cell": {"about": "One neutral dopant in a periodic cell with the undoped lattice, so the dopants form an ordered array, all of them substitutional, with no pairs, clusters or compensating defects. It doesn't show whether so much can be dissolved, or how much of it would be active in a real sample. In particular, one neutral dopant can't form a negative DX centre by taking another's electron.", "formula": "In63P64Ga", "nearest_dopants_apart_ang": 16.6, "vectors_ang": [[0.0, 11.771, 11.771], [11.771, 0.0, 11.771], [11.771, 11.771, 0.0]]}, "structure": {"method": "r²SCAN in VASP 6.6.1 (our patched build), on a k-mesh of 3×3×3, through Γ, with our own optimiser. PBEsol first relaxed 6 starts with no symmetry in a cell of 64 atoms: the dopant on its site, with its neighbours moved out or in, with a bond broken in either of two ways, and shaken. r²SCAN then relaxed the lowest few there, each with the symmetry that it nearly had, and the best once more with no symmetry and a bond stretched. The lowest, and up to three others that might be lower at this concentration, were then relaxed in this cell. A form with less symmetry is taken only if it's lower by about 0.03 eV. In r²SCAN, a dopant whose valence differs from the replaced atom's began with a moment, and unless one is given lost it, or was lower without it. A hybrid's own relaxation, which wasn't run, might trap a carrier that this leaves free.", "site": "In site, beside 4 P", "point_group": "-43m", "keeps_the_site's_symmetry": true, "dopant's_move_ang": 0.0, "bonds_ang": ["P 2.402", "P 2.402", "P 2.402", "P 2.402"], "the_replaced_atom's_bonds_ang": ["P 2.549", "P 2.549", "P 2.549", "P 2.549"], "atoms_near_the_dopant_ang": ["Ga 0.000 0.000 0.000", "P 1.387 -1.387 -1.387", "P -1.387 1.387 -1.387", "P -1.387 -1.387 1.387", "P 1.387 1.387 1.387", "In 2.915 2.915 0.001", "In -2.915 -2.915 0.001", "In 2.915 0.001 2.915", "In -0.001 -2.915 2.915", "In -2.915 0.001 -2.914", "In -0.001 2.915 -2.915", "In 0.001 2.915 2.915", "In -2.915 -0.001 2.915", "In -2.915 2.915 -0.001", "In 0.001 -2.915 -2.914", "In 2.915 -0.001 -2.915", "In 2.915 -2.915 -0.001"]}, "lattice_strain": {"method": "r²SCAN in VASP 6.6.1 (our patched build): the doped cell's stress, less the undoped cell's and corrected for the plane waves' cutoff and the forces left on its atoms, over the host's stiffness. This is the strain that would free the cell, to first order, averaged over the dopant's orientations. It includes the free carriers' own effect. The bands below are at the undoped lattice, and the gap's further change is the undoped host's under this strain, in r²SCAN.", "known_error": "Against measured lattices, for 17 dopants in Si, Ge, diamond, GaAs, GaSb and two oxides, the median error in the strain over the dopants' density was 0.25 Å³, or 9%, with every sign right, which passed our check. In those oxides, Nb's in SrTiO₃ was 1% too large, and Sn's in In₂O₃ 37% too small. It has no layered host.", "mean_linear_strain_percent": -0.116, "linear_strain_over_the_dopants'_density_ang3": -3.78, "gap's_further_change_eV": 0.02}, "bands": {"method": "Each method is a self-consistent run in VASP 6.6.1 (our patched build) on the structure above, with a Gaussian smearing of 0.08 eV and no spin–orbit coupling. Our own script unfolds its orbitals by projecting them on the host's Bloch states. A doped cell's band edge is where most of the weight of the host's edge state has gone, so the dopant's own states may lie in the gap beyond it. Where the dopant splits degenerate states, an edge or valley is the mean of those that fold onto one k-point of the cell. Changes are from the same cell with no dopant, and an edge's own shift is against the mean potential at the cores of the host's atoms beyond the dopant's neighbours. A share on an atom is that of the weight within all the atoms' spheres. Carriers count as free where over half of their orbital (or 35%, if that gives a whole number of them) lies on the host's few states nearest the edge, or nearly all on its nearest dozen, and the edge itself holds some. Two filled orbitals that share one such state evenly count as one. The plane waves reach 430 eV, with the PAW files Ga_d_GW, In_d_GW and P_GW. The array folds host states near the conduction edge onto each other, and the dopant's self-consistent potential mixes them. The scattering potential is the root-mean-square matrix element between those that first become nearly level, about 0.88 eV from the edge and 0.93 Å⁻¹ apart, times the cell's volume. Where a second band is nearly level at the same wavevector, the mean includes the element with it too, which may be zero by symmetry. In the Born approximation the rate of scattering between them goes as its square. It isn't a mobility, and says nothing of scattering between other states. It's left out where the dopant mixes them strongly with further levels.", "known_error": "For 11 isovalent dopants in tetrahedral hosts and In₂O₃, HSE06's change of gap, with the lattice free, always had the measured sign, and a median error of 0.02 eV, or 18% (15 to 34% in the meta-GGAs). It missed our check on the differences between one host's dopants. In our tests on F in ZnO and Al in Si, a cutoff of 620 eV with finer grids moved the meta-GGAs' change of gap, Fermi level and mass by at most 1%. For Al in 54 atoms of Si, a finer k-mesh moved HSE06's by 3%, 1% and under 1%. The array's shape matters. For 147 dopants in two shapes of cell, scaled to one concentration, r²SCAN's change of gap differed by a median of 0.012 eV (28% of it), and for one in ten by over 0.04 eV, or more than its own size. ", "r²SCAN, a meta-GGA": {"k_mesh": "3×3×3, through Γ", "spin": "It was run without spin.", "outcome": "It gives no free carriers.", "gap_change_eV": -0.013, "conduction_edge": {"shift_eV": -0.017, "weight_kept_percent": 99, "on_the_dopant_percent": 1.1}, "valence_edge": {"shift_eV": -0.004, "weight_kept_percent": 100, "on_the_dopant_percent": 0.2}, "gap_between_the_cell's_filled_and_empty_bands_at_the_k_points_run_eV": 1.07, "conduction_band_at_the_level_that_one_electron_for_each_dopant_would_reach": {"slope_over_the_undoped_band's": 1.0, "at_each_pair_of_k_points": [1.0, 1.0, 1.01, 1.0], "with_only_the_seven_nearest_put_down_to_the_array": 1.0, "with_the_array's_own_slowing": 0.99, "weight_kept_percent": 99, "on_the_dopant_percent": 1.8, "mostly_in_its_shell": "s", "on_the_replaced_atom_when_undoped_percent": 0.9}, "scattering_potential_for_electrons_eV_ang3": 60.0}, "TASK, a meta-GGA made for band gaps": {"k_mesh": "3×3×3, through Γ", "spin": "It was run without spin.", "outcome": "It gives no free carriers.", "gap_change_eV": -0.017, "conduction_edge": {"shift_eV": -0.02, "weight_kept_percent": 99, "on_the_dopant_percent": 1.5}, "valence_edge": {"shift_eV": -0.004, "weight_kept_percent": 100, "on_the_dopant_percent": 0.2}, "gap_between_the_cell's_filled_and_empty_bands_at_the_k_points_run_eV": 1.819, "conduction_band_at_the_level_that_one_electron_for_each_dopant_would_reach": {"slope_over_the_undoped_band's": 1.01, "at_each_pair_of_k_points": [1.0, 1.0, 1.04, 1.0], "with_only_the_seven_nearest_put_down_to_the_array": 1.01, "with_the_array's_own_slowing": 0.99, "weight_kept_percent": 98, "on_the_dopant_percent": 2.0, "mostly_in_its_shell": "s", "on_the_replaced_atom_when_undoped_percent": 0.8}, "scattering_potential_for_electrons_eV_ang3": 66.0}, "LAK, a meta-GGA made for gaps and bonding": {"k_mesh": "3×3×3, through Γ", "spin": "It was run without spin.", "outcome": "It gives no free carriers.", "gap_change_eV": -0.016, "conduction_edge": {"shift_eV": -0.019, "weight_kept_percent": 99, "on_the_dopant_percent": 1.2}, "valence_edge": {"shift_eV": -0.003, "weight_kept_percent": 100, "on_the_dopant_percent": 0.2}, "gap_between_the_cell's_filled_and_empty_bands_at_the_k_points_run_eV": 1.591, "conduction_band_at_the_level_that_one_electron_for_each_dopant_would_reach": {"slope_over_the_undoped_band's": 1.0, "at_each_pair_of_k_points": [1.0, 1.0, 1.01, 1.0], "with_only_the_seven_nearest_put_down_to_the_array": 1.0, "with_the_array's_own_slowing": 0.99, "weight_kept_percent": 99, "on_the_dopant_percent": 2.2, "mostly_in_its_shell": "s", "on_the_replaced_atom_when_undoped_percent": 0.9}, "scattering_potential_for_electrons_eV_ang3": 66.0}, "no_result": {"HSE06": "It wasn't run in this cell."}, "agreement": "The methods agree on the number of free carriers. At the undoped lattice the gap narrows in r²SCAN, TASK and LAK."}, "run_times": ["PBEsol relaxation of a doped cell in VASP, 6 runs (64 atoms): 128 to 302 s each on 16 vCPUs (AMD EPYC, Intel Xeon).", "r²SCAN relaxation of a doped cell in VASP, 3 runs (64 to 128 atoms): 649 to 3,241 s each on 32 vCPUs (AMD EPYC, Intel Xeon).", "r²SCAN bands of the doped cell in VASP (128 atoms): 6,566 s on 32 vCPUs (AMD EPYC).", "r²SCAN bands of the undoped cell in VASP (128 atoms): 2,684 s on 32 vCPUs (Intel Xeon).", "TASK bands of the doped cell in VASP (128 atoms): 5,051 s on 32 vCPUs (AMD EPYC).", "TASK bands of the undoped cell in VASP (128 atoms): 6,221 s on 32 vCPUs (AMD EPYC).", "LAK bands of the doped cell in VASP (128 atoms): 3,554 s on 32 vCPUs (Intel Xeon).", "LAK bands of the undoped cell in VASP (128 atoms): 4,977 s on 32 vCPUs (AMD EPYC).", "r²SCAN stress of the doped cell in VASP (128 atoms): 4,738 s on 32 vCPUs (AMD EPYC).", "r²SCAN stress of the undoped cell in VASP (128 atoms): 6,086 s on 32 vCPUs (AMD EPYC)."]}